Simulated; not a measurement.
{"film": "amorphous In–Zn oxide (In:Zn = 1:5)", "defect": "an oxygen vacancy", "method": "Plane-wave PAW DFT in VASP 6.6.1, with the potentials In_d, Ga_d_GW, Zn, O and H, at 450 eV, in a periodic amorphous cell of about 72 metal atoms, made self-consistent at the one k-point (¼, ¼, ¼). Each run begins with a rough one in PBEsol, which in a charged cell gives a BRMIX warning, as it starts from neutral atoms. Every run is a single point at a structure that r²SCAN relaxed in our DFT code, in a cell that a learned potential had quenched. A defect's structure is a minimum from a search about one site. It needn't be the lowest there, nor its charge the stable one. The cell has one defect for about 100 O, and a uniform background cancels any charge. Its O are matched to the perfect film's by the least movement, which also names any vacant site, and a distance from the defect is from the nearest of that site and its H. r²SCAN and LAK are meta-GGAs, and HSE06 is a screened hybrid. A shift is a core electron's binding energy, as XPS sees it, less its element's mean in the perfect cell. An initial-state shift has no hole, and is that of the depth of r²SCAN's 1s level, for the metals too. A shift with the hole comes from the cost in total energy of taking an electron from one atom's O 1s, In 3d, Ga 2p or Zn 2p shell and out of the cell, while the valence electrons relax, without spin, and the atoms and the other core electrons are held. That cost less the 1s level's depth is set against its mean over eight O, or two atoms of that metal, drawn at random from the perfect cell, and the difference is added to the initial-state shift. A defect's cell is aligned with the perfect one on the levels of the half of the atoms that lie furthest from the defect. The atoms described are any hydroxyl's O, the nearest metal to any H on metal and, where electrons are trapped, the nearby metal or pair of metals whose spheres gain most s electrons in r²SCAN. Beside an H, those must also match the metals that hold the electrons in our DFT code. If that leaves no O or no metal, the most changed one is added, which is that within 4 Å whose 1s level the defect moves most, up or down. In, Ga and Zn count as bonded to O within 2.65, 2.35 and 2.5 Å, and to H within 2.45, 2.2 and 2.25, and H to O within 1.3.", "film's_making": "The film is modelled by 6 cubic, periodic and stoichiometric cells of 150 atoms, with no surface and no hydrogen of their own. A learned potential cooled each from a melt, at 30 K/ps from 1,900 to 700 K, at no pressure. Most compositions were cooled more slowly, but those like this one then tend to crystallise. 2 more of this film's cells were dropped for beginning to crystallise. r²SCAN relaxed the cells to zero pressure, though a cube keeps a shear stress of about 1 GPa, and aged them: it put a vacancy (neutral, and +2) or a proton at each O, or a hydride beside each metal atom, relaxed, undid that and relaxed again, and kept any form that was over 0.04 eV lower with no O–O or metal–metal bond. A wider search can still find lower ones. A sputtered or ALD film isn't made so, and its structure may differ.", "known_errors": "An initial-state shift can have the wrong sign beside a defect: in our first 450 or so defects, r²SCAN's hole added 0.4 to 1.0 eV at a hydroxyl, and took 0.3 to 1.0 eV from a metal with trapped electrons, 0.2 ± 0.1 from a hydride's metal and 0.1 ± 0.2 from an O beside a vacancy. Beside a charged defect that was alone, with no free carriers, the shifts would be roughly 0.2 eV higher for each positive charge and lower for each negative one, which can be 100% of them, and that isn't added. The few drawn atoms leave the zero of the shifts with a hole unsure by about 0.04 eV, or 8% of a shift of 0.5 eV. In five defects' cells, a cutoff of 600 eV or four k-points moved r²SCAN's shifts by at most 0.01 eV, or 2% of their mean size. Between gases, such shifts were within about 5% of those of PySCF with all electrons, though each metal had only two or three gases. No larger cell was tried, and no second code has repeated a film.", "lab_check": "Against hydroxyls' measured O 1s shifts in eight crystalline hydroxides and oxyhydroxides, r²SCAN's were 14% (0.16 eV) off on average, mostly too small, which passes our bar of 25%. LAK's and HSE06's were 12% off. In amorphous InGaZnO₄, ZnGa₂O₄ and ZnAl₂O₄, seven separations of O 1s from a metal's line, less the same in that metal's own oxide, were 92% (0.23 eV) off in r²SCAN, which misses that bar, though the sources themselves scatter by 0.1 to 0.3 eV. The shifts of metal–metal bonds in GaSe and InSe had the right sign and were 33% too small, but are too few for a test. No shift at a vacancy or a hydride was checked.", "series": "XPS shifts: oxygen vacancies in amorphous In–Zn oxide (In:Zn = 1:5)", "cell": {"name": "cell 3, site 78", "atoms_with_no_defect": "In12 Zn60 O78", "side_Å": 12.24, "film's_density_g/cm³": 5.92}, "charge": "0", "metals_about_the_vacant_site_in_the_perfect_film": "InZn3", "atoms_within_4_Å_of_the_defect_or_described_below,_by_their_numbers_in_this_cell,_xyz_in_Å": "the vacant site: 0.00 0.00 0.00; Zn 62: 0.16 1.73 0.19; In 7: 1.72 -0.46 -0.25; Zn 27: -1.03 -0.42 -1.76; Zn 54: -0.57 -0.63 2.04; O 77: -0.14 -2.54 1.73; O 131: 1.77 -2.40 -0.92; O 128: -0.78 2.49 1.74; Zn 12: -3.17 -0.02 0.37; O 118: 0.23 2.88 -1.40; O 114: 2.04 2.50 0.62; O 137: -2.52 -0.50 2.11; O 91: -2.98 -0.16 -1.50; O 80: 2.91 -0.65 1.56; O 86: -0.50 -1.98 -2.70; O 111: -1.05 0.89 -3.21; O 88: 0.46 -0.06 3.51; Zn 29: 1.40 -3.26 0.77; O 82: 3.54 0.39 -0.90; Zn 65: 0.52 2.00 -3.09; Zn 35: -1.82 -3.22 1.09; O 141: -3.21 -2.37 0.09", "about_this_form": ["The film doesn't go back once this defect is undone, so its changes include a lasting rearrangement."], "atoms": [{"line": "O 1s of atom 137", "is": "the most changed O within 4 Å", "neighbours_(and_how_many_O_each_metal_has)": "Zn at 1.92 Å (4 O), Zn at 1.95 Å (3 O), Zn at 2.04 Å (4 O), Zn at 2.08 Å (4 O)", "from_the_defect_Å": 3.32, "in_the_perfect_film": "Zn at 1.99 Å (5 O), Zn at 2.00 Å (4 O), Zn at 2.01 Å (4 O), Zn at 2.03 Å (4 O)", "moved_from_there_Å": 0.08, "initial-state_shift_in_r²SCAN_eV": 0.63, "of_which_the_change_from_the_perfect_film_eV": 0.42, "shift_with_the_hole_eV": {"r²SCAN": 0.54, "LAK": 0.54, "HSE06": 0.58}}, {"line": "In 3d of atom 7", "is": "a metal with a share of the trapped electrons", "neighbours": "O at 2.05, 2.11 and 2.18 Å; nearest metal Zn at 2.73 Å", "from_the_defect_Å": 1.8, "in_the_perfect_film": "O at 2.02, 2.11, 2.17, 2.24 and 2.25 Å; nearest metal Zn at 3.02 Å", "moved_from_there_Å": 0.39, "s_electrons_gained_in_r²SCAN": 0.11, "initial-state_shift_in_r²SCAN_eV": 0.62, "of_which_the_change_from_the_perfect_film_eV": 0.41, "shift_with_the_hole_eV": {"r²SCAN": 0.02, "LAK": 0.02, "HSE06": 0.09}}], "other_atoms_within_4_Å": {"columns": "the atom (and its neighbours), its distance from the defect in Å, its initial-state shift in r²SCAN, and the change in that from the perfect film, in eV", "rows": ["Zn 62 (3 O, was 4 O) 1.75 1.11 0.99", "Zn 27 (3 O, was 4 O) 2.08 0.92 0.86", "Zn 54 (3 O, was 4 O) 2.21 1.01 0.89", "O 77 (Zn4) 3.08 0.81 0.23", "O 131 (InZn3, was InZn2) 3.12 -0.14 0.06", "O 128 (InZn3) 3.14 -0.03 0.07", "Zn 12 (4 O, was 5 O) 3.19 0.71 0.74", "O 118 (Zn4) 3.21 0.14 0.10", "O 114 (InZn3) 3.29 -0.02 -0.10", "O 91 (Zn4) 3.34 0.25 0.32", "O 80 (In3Zn) 3.37 0.00 -0.16", "O 86 (Zn4) 3.39 0.33 0.25", "O 111 (Zn4) 3.49 -0.23 0.10", "O 88 (In3Zn) 3.55 0.23 0.12", "Zn 29 (4 O) 3.63 0.28 0.10", "O 82 (In2Zn2) 3.67 -0.14 -0.15", "Zn 65 (4 O) 3.72 -0.26 -0.07", "Zn 35 (3 O) 3.85 0.87 0.09", "O 141 (Zn4) 3.99 0.17 0.00"]}, "initial-state_shifts_in_r²SCAN_of_the_cell's_77_O": {"mean_change_from_the_perfect_film_of_the_13_within_4_Å_eV": 0.1, "greatest_eV": {"here": 0.81, "at_the_same_sites_in_the_perfect_film": 0.58}, "number_over_+0.8_eV": {"here": 1, "at_the_same_sites_in_the_perfect_film": 0}}, "mean_seconds_for_one_hole_on_16_vCPUs,_with_the_last_two_starting_from_r²SCAN's_orbitals": {"the start in PBEsol": 128, "r²SCAN": 210, "LAK": 320, "HSE06": 1526}, "run_times": ["r²SCAN ground state, with core levels and field gradients, in VASP, 2 runs (149 to 150 atoms): 383 to 406 s each on 16 vCPUs (AMD EPYC).", "single points with a core hole in r²SCAN, then LAK, then HSE06, in VASP, 2 runs (149 atoms): 1,944 to 2,424 s each on 16 vCPUs (AMD EPYC).", "LAK ground state, with core levels and field gradients, in VASP (149 atoms): 489 s on 16 vCPUs (AMD EPYC).", "HSE06 ground state, with core levels and field gradients, in VASP (149 atoms): 2,150 s on 16 vCPUs (AMD EPYC)."]}